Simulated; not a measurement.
{"formula": "WFe2Be", "space_group": "Fm-3m", "property": "orbital make-up of the electronic states", "method": {"name": "r²SCAN, with Löwdin's projections of the states", "program": "our DFT code", "known_error": "In our tests on 61 crystals, our DFT code and VASP agreed within 0.05 eV on a centre and 1 point on a share nine times in ten, but another choice of orbitals often changes a share by 10 to 60% of itself, and typically moves a centre by 0.1 eV, or by 0.3 for an early metal's d and 0.7 for a metal's p."}, "notes": ["Our DFT code projects the states on free atoms' orbitals, made orthogonal by Löwdin's method, and our own script averages over energy, so counts and shares are approximate.", "A shell's centre is the mean energy of the middle 80% of its filled states, over all its element's atoms, and its marks are the means around their 10% and 90% points. Its count includes its share of the bonds, so a formally empty shell has one too.", "Energies are from the Fermi level, and states are counted down to −12 eV, or −17 for W 5d. A shell may have gaps between its marks, so its centre is a mean and needn't be a level. Weight in a distant band can pull a mark far out, and the centre too.", "Densities of states are of both spins, and are converged to about 5%, except beside narrow peaks and in dips. Those at the Fermi level are averaged over about 0.1 eV, so beside a steep edge they take in its tail.", "The rest of the states lies in shells that aren't named, such as most elements' outer s, or in no orbital, as between the atoms. Most metals' empty p shells aren't projected on, so their neighbours' counts and shares take in part of that weight.", "These states are calculated without spin–orbit coupling, which would split W 5d.", "The remaining notes are on the crystal's structure and ground state.", "r²SCAN puts the magnetic metals Cr, Fe and Co too low in energy beside many of their compounds, so one that has been made can seem unstable, most of all where that element is among its competing phases.", "r²SCAN can give a metal moments that are too large, or that the real one lacks, and can choose the wrong order."], "caution": "The crystal's structure or ground state is in some doubt; see the notes after the results.", "structure": {"cell": {"a": 5.724}, "sites": [["W", "4a", 0, 0, 0], ["Fe", "8c", 0.25, 0.25, 0.25], ["Be", "4b", 0.5, 0.5, 0.5]], "relaxed_in": "r²SCAN", "starting_structure": "a calculated one from the Alexandria database"}, "values": {"filled_shells": {"W 5d": {"electrons_per_atom": 5.0, "centre_eV": -3.08, "lower_mark_eV": -5.2, "upper_mark_eV": -1.1}, "Fe 3d": {"electrons_per_atom": 6.8, "centre_eV": -2.34, "lower_mark_eV": -4.4, "upper_mark_eV": -0.7}}, "states_at_the_fermi_level_per_eV_per_atom": 0.34, "mean_states_per_eV_per_atom_in_ranges_from_the_fermi_level": {"−1.5 to 0 eV": 1.0, "−0.3 to 0 eV": 0.4, "0 to 0.3 eV": 0.39, "0 to 1.5 eV": 0.48}, "shares_at_the_fermi_level_percent": {"Fe 3d": 74, "W 5d": 9, "the rest": 17}, "states_at_the_fermi_level_per_eV_per_atom_of_its_element": {"W 5d": 0.12, "Fe 3d": 0.51}}, "ground_state": {"method": "r²SCAN", "program": "our DFT code", "energy_above_hull_meV_per_atom": 225, "magnetic_order": "antiferromagnetic", "kind_of_order_is_decided_in_this_method": false}, "notes_on_the_results": {"notes": ["Within 1.5 eV of the Fermi level the density of states, per eV and atom and averaged over about 0.1 eV, is highest (1.53) at −1.10 eV. It stays above half of that from −2.33 to −0.43 eV. Within 1.5 eV of the Fermi level it is lowest (0.31) at +0.55 eV.", "The remaining notes are on the crystal's structure and ground state.", "The magnetic order is undecided, since the lowest states are too close to rank with confidence.", "In its magnetic order, a distortion strains the crystal by up to 1.0%, which is averaged out in the structure that is given."]}, "run_times": {"this_property": ["Our DFT code, r²SCAN single point with density of states (8 atoms, 486 k-points, 3,072-point k-mesh for the density of states, spin-polarised): 43 s on 16 vCPUs (AMD EPYC)."]}}